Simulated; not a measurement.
{"formula": "Co2B", "space_group": "Fddd", "property": "surface energy and work function", "of": {"face": "(1 1 1)", "termination": "Co, with 2 Co at 0.57 Å beneath it as cut"}, "method": {"name": "r²SCAN on a slab", "program": "dft", "known_error": "In our r²SCAN tests on four faces of Fe and Ni, work functions were 0.25 to 1.0 eV too low, and Fe's mean surface energy matched measurement; other magnets' are untested."}, "notes": ["The slab was started in the crystal's magnetic order, and no other was tried at the face.", "The surface stress is rough: in our test on one face of a metal, it went from 0.8 to 1.9 N/m with the mesh and the thickness.", "The moments are sizes, for each element's outermost atoms, however deep those lie. Each is within a sphere whose radius is about 0.4 of its atom's shortest bond, so a change in that bond at the face changes the value by that alone.", "The cut breaks 63.3 Co–Co (2.36 to 2.67 Å), 26.7 Co–B (2.12 to 2.15 Å) and 3.3 B–B (2.07 Å) bonds per nm², for the two new faces together.", "The slab is bare and stoichiometric. A learned potential (PET-OMat) chose its cut and starting positions, from which r²SCAN relaxed it. A reconstruction may have been missed, and no other thickness was tried.", "The remaining notes are on the crystal's structure and ground state.", "r²SCAN puts the magnetic metals Cr, Fe and Co too low in energy beside many of their compounds, so one that has been made can seem unstable, most of all where that element is among its competing phases.", "r²SCAN can give a metal moments that are too large, or that the real one lacks, and can choose the wrong order."], "structure": {"origin_choice": 2, "cell": {"a": 4.073, "b": 7.212, "c": 14.053}, "sites": [["Co", "16f", 0.125, 0.2925, 0.125], ["Co", "16g", 0.125, 0.125, 0.5416], ["B", "16g", 0.125, 0.125, 0.0006]], "relaxed_in": "r²SCAN", "starting_structure": "a calculated one from the Alexandria database", "slab": {"atoms": 36, "thickness_A": 10.3, "surface_cell": {"a": 4.14, "b": 7.32, "gamma": 82.1}}}, "values": {"surface_energy_J_per_m2": 2.87, "work_function_eV": 4.32, "tensile_surface_stress_averaged_over_directions_N_per_m": 2.0, "outer_atoms_move_out_from_slab_middle_A": {"Co": -0.23}, "moment_within_spheres_of_topmost_atoms_μB": {"Co": 1.66}, "their_moment_within_spheres_in_the_crystal_μB": {"Co": 1.47}}, "ground_state": {"method": "r²SCAN", "program": "dft", "energy_above_hull_meV_per_atom": 8, "magnetic_order": "ferromagnetic"}, "run_times": {"this_property": ["The learned potential PET-OMat, first guess at the structure, which DFT may not use (12 atoms): 6 s on 4 vCPUs (AMD EPYC).", "The learned potential PET-OMat, screening and relaxations of candidate slabs, 4 runs (at most 96 atoms): from 58 s (1 face) to 4.0 min (13 faces) on 16 vCPUs (AMD EPYC), summing to 7.2 min.", "r²SCAN relaxation in a fixed cell, 3 runs (spin-polarised, cell with vacuum, 5 steps): from 77 s (36 atoms, 45 k-points) to 87 s (24 atoms, 81 k-points) on 16 vCPUs (AMD EPYC), summing to 4.0 min.", "r²SCAN single point, 6 runs (spin-polarised): from 42 s (12 atoms, 1,960 k-points) to 2.5 min (36 atoms, 112 k-points, cell with vacuum) on 16 vCPUs (AMD EPYC), summing to 10 min.", "Together these used 5.7 vCPU-hours.", "These runs were for 3 cuts of its faces together."]}}